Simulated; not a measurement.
{"formula": "CuSi2P3", "space_group": "Cc", "property": "band gap under pressure", "method": {"name": "r²SCAN, from cells of slightly less and more volume with the shape and atoms relaxed, at 0 K", "program": "dft", "known_error": "In our tests of r²SCAN on nine mostly stiff crystals without moments, the gap's dE/d ln V was on average 1.0 eV from the measured one and its dE/dP 7 meV per GPa, though a soft crystal's error per GPa can be many times that."}, "values": {"gap_slope_with_pressure_meV_per_GPa": -11.8, "gap_slope_with_log_volume_eV": 1.25, "least_direct_gap_slope_with_log_volume_eV": 1.25, "hydrostatic_bulk_modulus_GPa": 105}, "structure": {"cell": {"a": 6.383, "b": 11.104, "c": 6.389, "beta": 109.06}, "sites": [["Cu", "4a", 0, 0.0859, 0], ["Si", "4a", 0.0054, 0.249, 0.4969], ["Si", "4a", 0.4834, 0.0824, 0.4958], ["P", "4a", 0.1176, 0.0832, 0.3728], ["P", "4a", 0.1245, 0.2527, 0.8769], ["P", "4a", 0.1267, 0.4183, 0.3739]], "relaxed_in": "r²SCAN", "starting_structure": "a calculated one from the Alexandria database"}, "ground_state": {"method": "r²SCAN", "program": "dft", "energy_above_hull_meV_per_atom": 0, "band_gap_eV": 0.52, "magnetic_order": "none"}, "notes_on_the_results": {"notes": ["With 2% less and more volume (steps of 0.02 in ln V), and the shape and atoms relaxed, the pressure changes by +2.21 and −2.01 GPa, which is a bulk modulus of 105 GPa. Each 1% of volume changes a by 0.32%, b by 0.34% and c by 0.33%, and the angles too.", "The r²SCAN gap changes by −26 meV when squeezed and by +24 meV when stretched, so dE/d ln V is 1.25 eV and dE/dP is −11.8 meV per GPa.", "The gap stays direct, so the least direct gap has nearly the same slope.", "The remaining notes are on the crystal's structure and ground state.", "At its size, the gap in r²SCAN is typically 20 to 40% too narrow, by our tests, and can be under half the real one."]}, "run_times": {"this_property": ["r²SCAN relaxation in a fixed cell, 7 runs (12 atoms, 192 k-points): from 8 s (1 step) to 63 s (4 steps) on 16 vCPUs, summing to 4.0 min.", "r²SCAN single point with band energies, 3 runs (12 atoms, 5×5×5 k-mesh, bands at 58 k-points): 6 to 10 s each on 16 vCPUs (AMD EPYC), summing to 23 s.", "Together these used 70 vCPU-minutes."]}}